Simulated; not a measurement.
{"formula": "SnGe4Te4Se", "space_group": "R3m", "property": "band gap", "method": {"name": "HSE06, without phonons or spin–orbit coupling, but for the values that name the coupling", "program": "dft"}, "notes": ["HSE06's band edges were sought on its k-mesh, at points where the ground state's bands lie at or near their edges, and where its own levels pointed to a narrower gap. So a place that symmetry doesn't fix is usually taken from those bands, and is only rough.", "The change that spin–orbit coupling makes to the gap is from HSE06 made self-consistent with it.", "In our tests on 16 gaps under 4 eV, HSE06 with the coupling was 0.2 eV narrower than measured on average, and it can be 1 eV narrower in an ionic crystal.", "Coordinates of k are in the reciprocal axes of the conventional cell."], "structure": {"cell": {"a": 4.179, "c": 54.037}, "sites": [["Sn", "3a", 0, 0, 0], ["Ge", "3a", 0, 0, 0.1965], ["Ge", "3a", 0, 0, 0.3971], ["Ge", "3a", 0, 0, 0.5959], ["Ge", "3a", 0, 0, 0.7969], ["Te", "3a", 0, 0, 0.0909], ["Te", "3a", 0, 0, 0.2897], ["Te", "3a", 0, 0, 0.4907], ["Te", "3a", 0, 0, 0.8902], ["Se", "3a", 0, 0, 0.6934]], "relaxed_in": "r²SCAN+rVV10", "starting_structure": "a calculated one from the Materials Project"}, "values": {"band_gap_eV": 0.75, "gap_type": "indirect", "valence_top_at": "near k = (0, 0.15, 1)", "conduction_bottom_at": "zone-boundary point k = (0.5, 0, 0.5)", "least_direct_gap_eV": 0.87, "least_direct_gap_at": "zone-boundary point k = (0.5, 0, 0.5)", "band_gap_with_spin_orbit_eV": 0.62, "least_direct_gap_with_spin_orbit_eV": 0.8}, "ground_state": {"method": "r²SCAN+rVV10", "program": "dft", "energy_above_hull_meV_per_atom": 33, "band_gap_eV": 0.58, "band_gap_with_spin_orbit_eV": 0.47, "magnetic_order": "none"}, "notes_on_the_results": {"on_the_method": {"known_error": "In our tests on 27 semiconductors to which it gave under 1 eV, HSE06 missed the measured gap by 0.2 eV on average."}}, "run_times": {"this_property": ["HSE06 single point with band energies, 2 runs (10 atoms): 50 s (64 k-points, bands at 7 k-points) and 87 s (16 k-points, bands at 4 k-points) on 16 vCPUs.", "HSE06+SOC single point with band energies (10 atoms, 16 k-points, bands at 4 k-points): 5.6 min on 16 vCPUs (Intel Xeon).", "Together these used 2.1 vCPU-hours."]}}